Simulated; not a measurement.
{"formula": "Ta7(P2O7)8", "space_group": "P-1", "property": "orbital make-up of the electronic states", "method": {"name": "r²SCAN, with Löwdin's projections of the states", "program": "our DFT code", "known_error": "In our tests on 61 crystals, our DFT code and VASP agreed within 0.05 eV on a centre and 1 point on a share nine times in ten, but another choice of orbitals often changes a share by 10 to 60% of itself, and typically moves a centre by 0.1 eV, or by 0.3 for an early metal's d and 0.7 for a metal's p."}, "notes": ["Our DFT code projects the states on free atoms' orbitals, made orthogonal by Löwdin's method, and our own script averages over energy, so counts and shares are approximate.", "A shell's centre is the mean energy of the middle 80% of its filled states, over all its element's atoms, and its marks are the means around their 10% and 90% points. Its count includes its share of the bonds, so a formally empty shell has one too.", "Energies are from the Fermi level, and states are counted down to −12 eV. A shell may have gaps between its marks, so its centre is a mean and needn't be a level. Weight in a distant band can pull a mark far out, and the centre too.", "Densities of states are of both spins, and are converged to about 5%, except beside narrow peaks and in dips. Those at the Fermi level are averaged over about 0.1 eV, so beside a steep edge they take in its tail.", "The rest of the states lies in shells that aren't named, such as most elements' outer s, or in no orbital, as between the atoms. Most metals' empty p shells aren't projected on, so their neighbours' counts and shares take in part of that weight.", "These states are calculated without spin–orbit coupling, which would split Ta 5d.", "The remaining notes are on the crystal's structure and ground state.", "Without a U, r²SCAN can turn an insulating oxide or halide with moments into a metal.", "The magnetic orders were compared without spin–orbit coupling, which is strong on Ta, and can change which is lowest.", "r²SCAN can give a metal moments that are too large, or that the real one lacks, and can choose the wrong order."], "caution": "Some of these results are doubtful; see the notes after them.", "structure": {"cell": {"a": 11.52, "b": 11.543, "c": 11.583, "alpha": 60.27, "beta": 60.41, "gamma": 60.35}, "sites": [["Ta", "1a", 0, 0, 0], ["Ta", "1b", 0, 0, 0.5], ["Ta", "1c", 0, 0.5, 0], ["Ta", "1d", 0.5, 0, 0], ["Ta", "1e", 0.5, 0.5, 0], ["Ta", "1f", 0.5, 0, 0.5], ["Ta", "1g", 0, 0.5, 0.5], ["P", "2i", 0.0886, 0.2924, 0.8149], ["P", "2i", 0.1875, 0.92, 0.7021], ["P", "2i", 0.2005, 0.7114, 0.3778], ["P", "2i", 0.2046, 0.1974, 0.1936], ["P", "2i", 0.2968, 0.6085, 0.8033], ["P", "2i", 0.3004, 0.817, 0.0649], ["P", "2i", 0.3105, 0.3039, 0.3026], ["P", "2i", 0.3997, 0.1943, 0.7013], ["O", "2i", 0.0021, 0.8017, 0.0725], ["O", "2i", 0.046, 0.3784, 0.6851], ["O", "2i", 0.0706, 0.005, 0.7978], ["O", "2i", 0.0821, 0.3856, 0.8782], ["O", "2i", 0.0973, 0.8382, 0.4345], ["O", "2i", 0.1036, 0.3388, 0.1327], ["O", "2i", 0.1158, 0.6095, 0.4449], ["O", "2i", 0.1301, 0.105, 0.3291], ["O", "2i", 0.1321, 0.9139, 0.6115], ["O", "2i", 0.1578, 0.5699, 0.8946], ["O", "2i", 0.1666, 0.359, 0.3985], ["O", "2i", 0.1947, 0.7811, 0.2171], ["O", "2i", 0.2091, 0.9286, 0.9739], ["O", "2i", 0.2412, 0.1825, 0.7842], ["O", "2i", 0.2448, 0.7681, 0.8036], ["O", "2i", 0.305, 0.2274, 0.2243], ["O", "2i", 0.306, 0.1229, 0.0862], ["O", "2i", 0.3097, 0.9801, 0.6107], ["O", "2i", 0.3451, 0.6549, 0.3747], ["O", "2i", 0.3654, 0.6012, 0.6627], ["O", "2i", 0.3707, 0.42, 0.1861], ["O", "2i", 0.3824, 0.6858, 0.0203], ["O", "2i", 0.3832, 0.5259, 0.9066], ["O", "2i", 0.3937, 0.3397, 0.6216], ["O", "2i", 0.4074, 0.867, 0.0507], ["O", "2i", 0.4166, 0.1909, 0.3778], ["O", "2i", 0.4645, 0.1072, 0.8225], ["O", "2i", 0.471, 0.0877, 0.6213]], "relaxed_in": "r²SCAN", "starting_structure": "a calculated one from the Materials Project"}, "values": {"filled_shells": {"Ta 5d": {"electrons_per_atom": 2.2, "centre_eV": -7.41, "lower_mark_eV": -11.1, "upper_mark_eV": -1.0}, "P 3p": {"electrons_per_atom": 0.9, "centre_eV": -8.94, "lower_mark_eV": -11.3, "upper_mark_eV": -4.8}, "O 2p": {"electrons_per_atom": 4.7, "centre_eV": -6.82, "lower_mark_eV": -10.3, "upper_mark_eV": -4.3}}, "states_at_the_fermi_level_per_eV_per_atom": 0.092, "mean_states_per_eV_per_atom_in_ranges_from_the_fermi_level": {"−1.5 to 0 eV": 0.025, "−0.3 to 0 eV": 0.13, "0 to 0.3 eV": 0.15, "0 to 1.5 eV": 0.31}, "shares_at_the_fermi_level_percent": {"Ta 5d": 73, "O 2p": 16, "P 3p": 5, "the rest": 6}, "states_at_the_fermi_level_per_eV_per_atom_of_its_element": {"Ta 5d": 0.76, "P 3p": 0.022, "O 2p": 0.021}}, "ground_state": {"method": "r²SCAN", "program": "our DFT code", "energy_above_hull_meV_per_atom": 43, "magnetic_order": "ferromagnetic", "kind_of_order_is_decided_in_this_method": false}, "notes_on_the_results": {"notes": ["What a shell has below the lowest energy that is counted, as in the 2s bands of N, O and F, is left out, so its count can be short. That limit may run through a band here, so the marks and centres of P 3p and O 2p may depend on it.", "Within 1.5 eV of the Fermi level the density of states, per eV and atom and averaged over about 0.1 eV, is highest (0.55) at +0.75 eV. It stays above half of that from +0.28 to +1.18 eV. Unaveraged, it is under 0.002, as in a gap or a very light band, from about −3.12 to −0.27 eV.", "The remaining notes are on the crystal's structure and ground state.", "The crystal's relaxation began in space group R-3 with 79 atoms in the primitive cell, and didn't keep that symmetry.", "The magnetic order is undecided, since the lowest states are too close to rank with confidence.", "The ground state's Fermi level lies about 0.3 eV above a gap of about 2.9 eV, with 3 electrons between them for every 79 atoms. A functional without exact exchange, or a high symmetry, can spread out a carrier that the real crystal traps."]}, "run_times": {"this_property": ["Our DFT code, r²SCAN single point with density of states (79 atoms, 4×4×4 k-mesh, 7×7×7 k-mesh for the density of states, spin-polarised): 22 min on 16 vCPUs (AMD EPYC)."]}}